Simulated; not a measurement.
{"formula": "ZrZnAl4", "space_group": "Cmmm", "property": "electric field gradients and quadrupole couplings", "method": {"name": "r²SCAN", "program": "dft", "known_error": "In our tests on 74 crystals, 83 quadrupole couplings of various elements lay typically 10% from the measured ones, and within 25% four times in five, though small ones can be far off."}, "notes": ["The gradients are for atoms at rest. Vzz is the tensor's principal value of largest size. A coupling is the size of eQVzz/h, for the isotope's tabulated quadrupole moment Q (Stone, IAEA, INDC(NDS)-0833, 2021). A site's number counts its element's sites in the structure's order."], "caution": "Some of these results are doubtful; see the notes after them.", "structure": {"cell": {"a": 4.096, "b": 12.276, "c": 3.977}, "sites": [["Zr", "2a", 0, 0, 0], ["Zn", "2c", 0.5, 0, 0.5], ["Al", "4i", 0, 0.3333, 0], ["Al", "4j", 0, 0.1708, 0.5]], "relaxed_in": "r²SCAN", "starting_structure": "a calculated one from the Alexandria database"}, "values": {"sites": {"Zr": {"Vzz_1e21_V_per_m2": 0.44, "asymmetry": 0.97, "isotope": "91Zr", "quadrupole_coupling_size_MHz": 1.87, "highest_NQR_line_MHz": 0.498}, "Zn": {"Vzz_1e21_V_per_m2": 5.58, "asymmetry": 0.05, "isotope": "67Zn", "quadrupole_coupling_size_MHz": 16.5, "highest_NQR_line_MHz": 4.94}, "Al1": {"Vzz_1e21_V_per_m2": -1.19, "asymmetry": 0.01, "Vzz_axis": "along a", "isotope": "27Al", "quadrupole_coupling_size_MHz": 4.2, "highest_NQR_line_MHz": 1.26}, "Al2": {"Vzz_1e21_V_per_m2": -1.45, "asymmetry": 0.92, "Vzz_axis": "along b", "isotope": "27Al", "quadrupole_coupling_size_MHz": 5.16, "highest_NQR_line_MHz": 1.38}}}, "ground_state": {"method": "r²SCAN", "program": "dft", "energy_above_hull_meV_per_atom": 96, "magnetic_order": "none"}, "notes_on_the_results": {"notes": ["By Löwdin's projections, Al1's p orbital along the axis of Vzz holds 0.74 electrons, and the two across it 0.73 each on average; Al2's p orbital along the axis of Vzz holds 0.88 electrons, and the two across it 0.72 each on average. These counts move charge from anions to cations, so they compare only between sites with like neighbours, and to about 0.03 electron. In our tests an imbalance of under 0.2 electron followed the gradient poorly.", "At Zr and Zn, a coarser mesh of k-points may change the gradient by up to a quarter, or by 0.04 × 10²¹ V/m² where it is small.", "Where the asymmetry is near 1, Vzz's sign and axis say little."]}, "run_times": {"this_property": ["r²SCAN single point with electric field gradients (6 atoms, 3,900 k-points): 13 s on 16 vCPUs (Intel Xeon).", "r²SCAN single point with electric field gradients (6 atoms, 1,920 k-points): 28 s on 4 vCPUs (Intel Xeon).", "r²SCAN single point (6 atoms, 864 k-points): 20 s on 4 vCPUs (Intel Xeon).", "Together these used 6.7 vCPU-minutes."]}}